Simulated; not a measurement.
{"formula": "Ti3W2O12", "space_group": "Pbcn", "property": "large polarons", "method": {"name": "r²SCAN, by Fröhlich's model and Feynman's solution of it, from the band masses, the Born charges and the vibrations at Γ", "program": "dft", "known_error": "In our tests on six simple semiconductors and halides, the electrons' coupling lay within 20% of the value that follows from measurements in five (listed by Devreese, arXiv:cond-mat/0004497) and was half of it in CuCl (whose measured phonon we took from memory), and holes, edges of d or f bands and compounds of Pb, Bi or Po weren't tested."}, "notes": ["Spin–orbit coupling is left out. Where an edge is made of the levels of W, other than s levels, it can change that carrier's mass severalfold, and the other values change with the mass.", "Masses are in electron masses, at the polar phonons' energy from each band edge, and α is the Fröhlich coupling. The model leaves out short-range forces, which can trap a carrier whatever its α.", "Here k is in the reciprocal vectors of the cell that is given.", "The remaining notes are on the crystal's structure and ground state.", "The gap in r²SCAN is typically 20 to 30% too narrow, by our tests."], "structure": {"cell": {"a": 12.956, "b": 9.249, "c": 9.326}, "sites": [["Ti", "4c", 0, 0.025, 0.25], ["Ti", "8d", 0.1411, 0.3925, 0.615], ["W", "8d", 0.1208, 0.2481, 0.9677], ["O", "8d", 0.0219, 0.3146, 0.5668], ["O", "8d", 0.0676, 0.1383, 0.1222], ["O", "8d", 0.0915, 0.0895, 0.8415], ["O", "8d", 0.1373, 0.4132, 0.0842], ["O", "8d", 0.1628, 0.3559, 0.8034], ["O", "8d", 0.2459, 0.3146, 0.5052]], "relaxed_in": "r²SCAN", "starting_structure": "a calculated one from the Alexandria database"}, "values": {"electron_frohlich_coupling": 2.75, "electron_polaron_binding_meV": 254, "electron_polaron_mass_m_e": 2.5, "hole_frohlich_coupling": 4.51, "hole_polaron_binding_meV": 429, "hole_polaron_mass_m_e": null, "mean_longitudinal_polar_phonon_meV": 89}, "ground_state": {"method": "r²SCAN", "program": "dft", "energy_above_hull_meV_per_atom": 106, "magnetic_order": "none"}, "notes_on_the_results": {"notes": ["ε∞ is 4.55 and ε₀ is 26.0, and 1/ε∞ − 1/ε₀, as a mean over directions, is 0.181. The longitudinal polar modes that screen most lie between 38 and 119 meV. One mean stands for them only roughly.", "Electrons, at the zone-boundary point k = (0, 0.5, 0): the conductivity mass is 1.2, and α uses ⟨√m⟩² = 1.4, over 2 bands. Summed over the polar modes, α is 2.75, and with a mean phonon of 89 meV the length √(ħ/2mω) is 5.6 Å. That is only a few atomic spacings, so the model's values are rough, and the carrier may well trap itself and hop. The polaron is bound by 254 meV, and its mass is 2.5. With the band's anisotropy, the coupling adds to the polaron's mass, to first order, as α = 3.44 would in a round band. The bands' mixing, which is left out, would make the polaron heavier. By direction and band, the masses run from about 0.74 to 10 or more, so one mass stands for them only roughly. Another valley at a point near k = (0, 0, 0.44), 0.10 eV further from the gap, is left out.", "Holes, at Γ: the conductivity mass is 5.3, and α uses ⟨√m⟩² = 3.7, over 2 bands. Summed over the polar modes, α is 4.51, and with a mean phonon of 89 meV the length √(ħ/2mω) is 3.4 Å. The polaron is bound by 429 meV, and its mass is 17. The bands' mixing, which is left out, would make the polaron heavier. By direction and band, the masses run from about 2.1 to 9.2 or more, so one mass stands for them only roughly. So heavy a carrier, with so short a length, may really be a small polaron, which this model doesn't describe. The band is no ellipsoid, and by a rough estimate its warping could change the polaron's mass by over a fifth. So the polaron's mass counts as no value.", "Each band within 0.12 eV of an edge is calculated out to 0.4 Å⁻¹ from it, and interpolated smoothly between the calculated directions. The conductivity mass is from the carriers' mean squared speed in those bands, by Boltzmann's weights. Their kT is set to two fifths of the phonons' energy, so that a parabolic band's current would be carried at that energy.", "For the coupling and the range of masses, a band is taken as a parabola in each direction, which understates α and the polaron's mass where it flattens further out. Where it doesn't reach the phonons' energy, the parabola is fitted where it comes nearest to that, and is rough. In the coupling, a split-off band counts by its Boltzmann factor at 300 K, or is left out if it's over 0.04 eV away and flat in some direction. A polaron's mass is the conductivity mass times the factor that Feynman's whole solution gives for the ellipsoid that best fits its band."]}, "run_times": {"this_property": ["r²SCAN DFPT Γ-point phonons, permittivity and Born charges with their ground state (68 atoms, 3×3×3 k-mesh, further k-points of its own for the field's response): 24 min on 16 vCPUs (Intel Xeon).", "r²SCAN single point with band energies, 5 runs (68 atoms, 8 k-points): from 18 s (bands at 9 k-points) to 3.2 min (bands at 56 k-points) on 16 vCPUs (Intel Xeon), summing to 6.1 min.", "r²SCAN single point with band energies (68 atoms, 8 k-points, bands at 169 k-points): 2.6 min on 16 vCPUs (Intel Xeon).", "Together these used 8.7 vCPU-hours."]}}